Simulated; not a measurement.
{"formula": "ZrZnAl", "space_group": "P6_3/mmc", "property": "electric field gradients and quadrupole couplings", "method": {"name": "r²SCAN", "program": "dft", "known_error": "In our tests on 74 crystals, 83 quadrupole couplings of various elements lay typically 10% from the measured ones, and within 25% four times in five, though small ones can be far off."}, "notes": ["The gradients are for atoms at rest. Vzz is the tensor's principal value of largest size. A coupling is the size of eQVzz/h, for the isotope's tabulated quadrupole moment Q (Stone, IAEA, INDC(NDS)-0833, 2021)."], "caution": "Some of these results are doubtful; see the notes after them.", "structure": {"cell": {"a": 4.325, "c": 6.453}, "sites": [["Zr", "2a", 0, 0, 0], ["Zn", "2c", "1/3", "2/3", 0.25], ["Al", "2d", "1/3", "2/3", 0.75]], "relaxed_in": "r²SCAN", "starting_structure": "a calculated one from the Alexandria database"}, "values": {"sites": {"Zr": {"Vzz_1e21_V_per_m2": -11.7, "asymmetry": 0.0, "isotope": "91Zr", "quadrupole_coupling_size_MHz": 49.9, "highest_NQR_line_MHz": 15.0}, "Zn": {"Vzz_1e21_V_per_m2": 2.94, "asymmetry": 0.0, "isotope": "67Zn", "quadrupole_coupling_size_MHz": 8.69, "highest_NQR_line_MHz": 2.61}, "Al": {"Vzz_1e21_V_per_m2": 2.12, "asymmetry": 0.0, "Vzz_axis": "along c", "isotope": "27Al", "quadrupole_coupling_size_MHz": 7.51, "highest_NQR_line_MHz": 2.25}}}, "ground_state": {"method": "r²SCAN", "program": "dft", "energy_above_hull_meV_per_atom": 15, "magnetic_order": "none"}, "notes_on_the_results": {"notes": ["By Löwdin's projections, Al's p orbital along the axis of Vzz holds 0.93 electrons, and the two across it 1.00 each on average. These counts move charge from anions to cations, so they compare only between sites with like neighbours, and to about 0.03 electron. In our tests an imbalance of under 0.2 electron followed the gradient poorly.", "At Zr and Zn, a coarser mesh of k-points may change the gradient by up to a quarter, or by 0.04 × 10²¹ V/m² where it is small.", "The remaining notes are on the crystal's structure and ground state.", "The crystal lies 15 meV per atom above another structure of this formula, one built by analogy with a form of HfZnAl, in space group Imma."]}, "run_times": {"this_property": ["r²SCAN single point with electric field gradients, 2 runs (6 atoms): 10 s (2,250 k-points) and 18 s (4,693 k-points) on 4 vCPUs (AMD EPYC).", "r²SCAN single point (6 atoms, 1,152 k-points): 12 s on 4 vCPUs (AMD EPYC).", "Together these used 2.7 vCPU-minutes."]}}